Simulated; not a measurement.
{"formula": "FeGeSbO6", "space_group": "P4_2nm", "property": "magnetic ground state among collinear orders", "method": {"name": "r²SCAN+U (U = 2.5 eV on Fe)", "program": "dft", "known_error": "On oxides and halides with a U in our tests, it told rightly whether a magnet has a net moment or is an antiferromagnet in 158 of 184, missed measured ordered moments by 0.3 μB on average, and gave an order to 10 of 11 that really have none. Its competing phases and elements may have used one too. Put on one zero, their energies agreed within 0.13 meV per atom in nine of ten, but about one magnetic run in fifty ended in another state."}, "notes": ["The moments are spins alone, and a site's is that within a sphere whose radius is about 0.4 of its atom's shortest bond.", "A label such as O1 counts that element's sites, in the structure's order.", "The values with spin–orbit coupling rest on a further run, with no atom moved and the spins started along c. All the others leave it out.", "In our tests on oxides, the gap in r²SCAN with a U missed measured ones by 0.5 eV on average, and was about as often too wide as too narrow."], "caution": "Some of these results are doubtful; see the notes after them.", "structure": {"cell": {"a": 4.569, "c": 9.025}, "sites": [["Fe", "2a", 0, 0, 0], ["Ge", "2a", 0, 0, 0.3323], ["Sb", "2a", 0, 0, 0.6668], ["O", "4c", 0.1918, 0.1918, 0.1741], ["O", "4c", 0.1893, 0.1893, 0.4936], ["O", "4c", 0.2037, 0.2037, 0.8306]], "relaxed_in": "r²SCAN+U (U = 2.5 eV on Fe)", "starting_structure": "a guess, made by putting other elements into another crystal's structure, and relaxing or resizing it with learned potentials"}, "values": {"magnetic_order": "antiferromagnetic", "kind_of_order_is_decided_in_this_method": true, "net_moment_μB_per_formula_unit": 0.0, "site_moments_μB": {"Fe": [4.03, -4.03], "O1": [0.09, -0.09], "O2": [0.07, -0.07], "O3": [0.09, -0.09]}, "with_spin_orbit": {"sizes_of_spin_moments_μB": {"Fe": 4.03}}, "without_it_on_the_same_k_points": {"sizes_of_spin_moments_μB": {"Fe": 4.03}}, "list_of_orders": [{"order": "the ground state's order (spins opposed in half of the Fe–Fe pairs at 4.57 Å and half at 5.55 Å)", "energy_meV_per_magnetic_atom": -16.0}, {"order": "spins opposed in none of the Fe–Fe pairs at 4.57 Å and all at 5.55 Å", "energy_meV_per_magnetic_atom": -6.1}, {"order": "spins opposed in all of the Fe–Fe pairs at 4.57 Å and half at 5.55 Å", "energy_meV_per_magnetic_atom": -4.2}, {"order": "spins opposed in none of the Fe–Fe pairs at 4.57 Å and half at 5.55 Å", "energy_meV_per_magnetic_atom": -3.2}, {"order": "parallel spins", "energy_meV_per_magnetic_atom": 0}]}, "ground_state": {"method": "r²SCAN+U", "program": "dft", "energy_above_hull_meV_per_atom": 8}, "notes_on_the_results": {"notes": ["By their coarse meshes of k-points, the list's energies can be several meV off.", "Spins are opposed in half of the Fe–Fe pairs at 4.57 Å and in half at 5.55 Å. The spins form (100) layers 2.3 Å apart, two up and two down.", "This is the lowest state found from eight collinear starts. The list's distances and energies, per Fe, are from rougher runs with fewer k-points, on the structure relaxed from parallel spins. With the full k-points, and relaxed only where that promised a gain, this state lies 16.0 meV per Fe below parallel spins. Relaxing this order promised next to no gain, so its structure is the one to which the parallel start relaxed. The list leaves out the state without moments, which lies at +2382."]}}